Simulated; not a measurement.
{"formula": "LiFeSi2O6", "space_group": "P2_1/c", "property": "electric field gradients and quadrupole couplings", "method": {"name": "r²SCAN+U (U = 2.5 eV on Fe)", "program": "dft", "known_error": "In our tests on 74 crystals, none a known magnet or with a U, 83 quadrupole couplings lay typically 10% from the measured ones, but small ones can be far off, and in four salts with nearly degenerate d orbitals Fe's Mössbauer splittings were mostly 1.6 to 3 times too large."}, "notes": ["The gradients are for atoms at rest. Vzz is the tensor's principal value of largest size. A coupling is the size of eQVzz/h, for the isotope's tabulated quadrupole moment Q (Stone, IAEA, INDC(NDS)-0833, 2021). A site's number counts its element's sites in the structure's order.", "The gradients are those of the magnetic state, whose order, uneven filling of the orbitals or slight distortion can give a site a gradient or an asymmetry that the structure's symmetry forbids. Where it makes a site's atoms differ, the largest is given. An NQR line leaves out the hyperfine field of that order, which would split it.", "The remaining notes are on the crystal's structure and ground state.", "In our tests on oxides, the gap in r²SCAN with a U missed measured ones by 0.5 eV on average, and was about as often too wide as too narrow.", "r²SCAN+U can choose the wrong magnetic order, or give one to a crystal that really has none."], "caution": "Some of these results are doubtful; see the notes after them.", "values": {"sites": {"Li": {"Vzz_1e21_V_per_m2": -0.105, "asymmetry": 0.34, "Vzz_axis": "towards a neighbouring O", "isotope": "7Li", "quadrupole_coupling_size_MHz": 0.102, "highest_NQR_line_MHz": 0.052}, "Fe": {"Vzz_1e21_V_per_m2": -1.07, "asymmetry": 0.4}, "Si1": {"Vzz_1e21_V_per_m2": -2.19, "asymmetry": 0.28}, "Si2": {"Vzz_1e21_V_per_m2": -2.4, "asymmetry": 0.44}, "O1": {"Vzz_1e21_V_per_m2": 8.29, "asymmetry": 0.36, "isotope": "17O", "quadrupole_coupling_size_MHz": 5.13, "highest_NQR_line_MHz": 1.5}, "O2": {"Vzz_1e21_V_per_m2": 6.38, "asymmetry": 0.12, "isotope": "17O", "quadrupole_coupling_size_MHz": 3.95, "highest_NQR_line_MHz": 1.18}, "O3": {"Vzz_1e21_V_per_m2": 4.9, "asymmetry": 0.95, "isotope": "17O", "quadrupole_coupling_size_MHz": 3.03, "highest_NQR_line_MHz": 0.808}, "O4": {"Vzz_1e21_V_per_m2": 4.91, "asymmetry": 0.91, "isotope": "17O", "quadrupole_coupling_size_MHz": 3.04, "highest_NQR_line_MHz": 0.816}, "O5": {"Vzz_1e21_V_per_m2": 6.07, "asymmetry": 0.27, "isotope": "17O", "quadrupole_coupling_size_MHz": 3.75, "highest_NQR_line_MHz": 1.11}, "O6": {"Vzz_1e21_V_per_m2": 8.57, "asymmetry": 0.32, "isotope": "17O", "quadrupole_coupling_size_MHz": 5.31, "highest_NQR_line_MHz": 1.56}}}, "structure": {"cell": {"a": 9.27, "b": 8.715, "c": 5.267, "beta": 102.19}, "sites": [["Li", "4e", 0.249, 0.002, 0.0143], ["Fe", "4e", 0.2502, 0.6467, 0.016], ["Si", "4e", 0.0484, 0.1612, 0.2684], ["Si", "4e", 0.4508, 0.1617, 0.7029], ["O", "4e", 0.1087, 0.2336, 0.0245], ["O", "4e", 0.1167, 0.5081, 0.8016], ["O", "4e", 0.1321, 0.6666, 0.2975], ["O", "4e", 0.3682, 0.6647, 0.733], ["O", "4e", 0.3762, 0.5014, 0.2348], ["O", "4e", 0.3957, 0.2206, 0.4042]], "relaxed_in": "r²SCAN+U (U = 2.5 eV on Fe)", "starting_structure": "a measured one from the Crystallography Open Database"}, "ground_state": {"method": "r²SCAN+U", "program": "dft", "energy_above_hull_meV_per_atom": 0, "magnetic_order": "antiferromagnetic"}, "notes_on_the_results": {"notes": ["Where the asymmetry is near 1, Vzz's sign and axis say little."]}, "run_times": {"this_property": ["r²SCAN+U single point with electric field gradients (40 atoms, 96 k-points, spin-polarised): 70 s on 16 vCPUs (AMD EPYC)."]}}